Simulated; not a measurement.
{"formula": "VSi2", "space_group": "P6_222", "property": "relaxed structure and formation energy", "method": {"name": "r²SCAN", "program": "dft", "known_error": "On magnetic metals in our tests, it missed measured formation enthalpies by 0.08 eV per atom and volumes by 2% on average."}, "notes": ["A learned potential took the relaxation's first steps, and DFT finished it. No distortion of lower symmetry was looked for, except any that an order of spins or orbitals brings, so the crystal may be unstable against one.", "The hull is built from a list of measured and predicted phases of these elements, in the same method. Most of those were relaxed by a learned potential and then loosely by DFT, which in a few left the potential's cell as it was.", "In our tests the cohesive energies of 22 transition metals missed by 0.4 eV per atom on average, and a compound carries its elements' errors in proportion.", "The states at the Fermi level are averaged over about 0.1 eV.", "The formation energy is relative to bcc V and diamond Si."], "caution": "Some of these results are doubtful; see the notes after them.", "structure": {"cell": {"a": 4.53, "c": 6.325}, "sites": [["V", "3c", 0.5, 0, 0], ["Si", "6i", 0.1626, 0.3252, 0]], "relaxed_in": "r²SCAN", "before_relaxation": {"source": "a calculated one from the Materials Project", "space_group": "P6_222", "cell": {"a": 4.535, "c": 6.319}, "sites": [["V", "3c", 0.5, 0, 0], ["Si", "6i", 0.1625, 0.325, 0]]}}, "values": {"formation_energy_eV_per_atom": -0.465, "energy_above_hull_meV_per_atom": 0, "cohesive_energy_eV_per_atom": 5.13, "band_gap_eV": 0.0, "states_at_fermi_level_per_eV_per_atom": 0.52, "unenhanced_sommerfeld_coefficient_mJ_per_K2_per_mol_of_atoms": 1.23, "density_g_per_cm3": 4.75, "volume_Å3_per_atom": 12.49, "magnetic_order": "ferromagnetic", "kind_of_order_is_decided_in_this_method": false, "net_moment_μB_per_formula_unit": 0.19, "dimensions_of_bonding": 3, "is_polar": false, "nearest_neighbours_Å": {"Si–Si": 2.46, "V–Si": 2.49}, "neighbours": {"V": "10 Si (4 at 2.49, 4 at 2.60 and 2 at 2.65 Å) and 4 V at 3.09 Å", "Si": "5 Si (2 at 2.46, 1 at 2.55 and 2 at 2.65 Å) and 5 V (2 at 2.49, 2 at 2.60 and 1 at 2.65 Å)"}, "lowest_mixture_of_other_formulas": [{"formula": "V6Si5", "space_group": "Ibam", "share_of_atoms": 0.611, "formation_energy_eV_per_atom": -0.573, "structure_is_from": "the Materials Project"}, {"formula": "Si", "share_of_atoms": 0.389}], "energy_above_that_mixture_meV_per_atom": -115}, "measured": ["Measured at an unlisted temperature, as its mirror image in space group P6_422: a = 4.573 Å and c = 6.374 Å (Materials Research Society Symposia Proceedings 646 N4.3.1, 2001; COD 1532198). The relaxed volume is 2.6% smaller. In the measured cell, the relaxed fractional coordinates put every atom within 0.01 Å of its measured place, once that is mirrored.", "The measured enthalpy of formation is −0.388 ± 0.021 eV per atom, by high-temperature calorimetry, taken here to be of the form with space group P6_422 (Topor and Kleppa, Metallurgical Transactions A, 1986).", "The measured bulk modulus is 167.2 GPa (quoted by Hou et al., Zeitschrift für Naturforschung A, 2016).", "The measured isotropic shear modulus is 147.9 GPa (quoted by Hou et al., Zeitschrift für Naturforschung A, 2016).", "The measured isotropic Young's modulus is 342.6 GPa, from the elastic constants (quoted by Hou et al., Zeitschrift für Naturforschung A, 2016).", "The measured isotropic Poisson's ratio is 0.158, from the elastic constants (quoted by Hou et al., Zeitschrift für Naturforschung A, 2016).", "The measured longitudinal speed of sound is 8.76 km/s, by ultrasonic measurement (quoted by Hou et al., Zeitschrift für Naturforschung A, 2016).", "The measured transverse speed of sound is 5.54 km/s, by ultrasonic measurement (quoted by Hou et al., Zeitschrift für Naturforschung A, 2016).", "The measured melting point is 1950 K (quoted by Ghadami et al., Scientific Reports, 2020).", "The measured plasma energy is 2.75 eV, from optical constants (quoted by Blaber et al., arXiv:1001.4867, 2010).", "The measured work function is 4.63 eV, on a bulk sample (quoted by Drummond, 1999).", "The measured elastic constants are C₁₁ = 357.8 GPa, C₁₂ = 50.6 GPa, C₁₃ = 68.1 GPa, C₃₃ = 422.3 GPa and C₄₄ = 135.7 GPa (quoted by Hou et al., Zeitschrift für Naturforschung A, 2016).", "A measured enthalpy of formation is usually for about 298 K, and from the elements in their standard states. It includes zero-point motion and the heat that the compound and its elements take up from 0 K, which a calculated formation energy leaves out.", "Measured: Sommerfeld coefficient 2.02 mJ/(K²·mol of atoms) (low-temperature specific heat).", "Measured: band gap 0 eV (a metal, no gap).", "Measured: density 4.627 g/cm³ (X-ray).", "Measured: density 4.71 g/cm³ (CrSi2 type, X-ray density).", "Measured: density 4.5 g/cm³ (hexagonal).", "Measured: formation enthalpy -30 kcal/mol (298 K).", "Measured: formation enthalpy -125.6 kJ/mol (hexagonal).", "Measured: formation enthalpy -30 kcal/mol, or -0.434 eV/atom (298 K).", "Measured: volume 12.82 Å³/atom (diffraction)."], "notes_on_the_results": {"notes": ["Learned potentials relaxed some other structures of this formula and put them higher, and DFT didn't calculate them. The nearest is in space group I4/mmm, and is estimated to lie about 85 meV per atom higher.", "The relaxed crystal is itself among the listed phases, one from the Materials Project, and the Materials Project or the COD lists a sample in its space group.", "The magnetic order is undecided, since the lowest states are too close to rank with confidence. DFT often gives a metal weak moments that the real one lacks, so this one's may not be real."]}, "run_times": {"relaxation_and_ground_state": ["r²SCAN single point, 9 runs: from 8 s (9 atoms, 384 k-points, light settings) to 1.8 min (9 atoms, 384 k-points, spin-polarised, light settings) on 4 vCPUs, summing to 5.8 min.", "r²SCAN single point, 3 runs (18 atoms, 192 k-points, spin-polarised, light settings): 23 to 27 s each on 16 vCPUs (AMD EPYC), summing to 77 s.", "r²SCAN relaxation (9 atoms, 384 k-points, 4 steps): 17 s on 4 vCPUs (AMD EPYC).", "r²SCAN single point with band energies (9 atoms, 968 k-points, bands at 182 k-points, spin-polarised): 18 s on 16 vCPUs (AMD EPYC).", "Together these used 50 vCPU-minutes."]}}